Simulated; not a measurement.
{"formula": "Cs2Hg6S7", "space_group": "P4_2nm", "property": "relaxed structure and ground state", "method": {"name": "r²SCAN", "program": "dft", "spin_orbit_shift_from": {"band gap": "r²SCAN+SOC", "formation energy": "r²SCAN+SOC"}, "in_general": "The crystal is relaxed with density functional theory in a plane-wave PAW code, using r²SCAN, a meta-GGA functional, with spin. DFT starts from a learned potential's guess (PET-MAD or PET-OMat) where that lies near the starting structure, and from the starting structure too where the guess goes far. A few collinear magnetic orders are tried wherever a moment survives, and the relaxation keeps the starting symmetry unless such an order lowers it. All this is at 0 K, for perfectly ordered crystals, without zero-point energy, spin–orbit coupling, a Hubbard U or long-range dispersion forces."}, "values": {"volume_Å3_per_atom": 28.07, "density_g_per_cm3": 6.68, "formation_energy_eV_per_atom": -0.534, "cohesive_energy_eV_per_atom": 2.19, "band_gap_eV": 0.93, "least_direct_gap_eV": 0.93, "formation_energy_with_spin_orbit_eV_per_atom": -0.546, "band_gap_with_spin_orbit_eV": 0.92, "magnetic_order": "none"}, "structure": {"cell": {"a": 14.145, "c": 4.21}, "sites": [["Cs", "4c", 0.17, 0.17, 0], ["Hg", "4c", 0.4022, 0.4022, 0.1097], ["Hg", "8d", 0.0732, 0.6532, 0.0071], ["S", "2a", 0, 0, 0.2886], ["S", "4c", 0.3171, 0.3171, 0.4993], ["S", "8d", 0.022, 0.3084, 0.5064]], "relaxed_in": "r²SCAN", "starting_structure": "a measured one from the Crystallography Open Database", "before_relaxation": {"space_group": "P4_2nm", "cell": {"a": 14.063, "c": 4.189}, "sites": [["Cs", "4c", 0.1689, 0.1689, 0], ["Hg", "4c", 0.4008, 0.4008, 0.1013], ["Hg", "8d", 0.0741, 0.6525, 0.0085], ["S", "2a", 0, 0, 0.2851], ["S", "4c", 0.3172, 0.3172, 0.5038], ["S", "8d", 0.0207, 0.308, 0.5071]]}}, "measured": ["Measured at 215 K: a = 14.063 Å and c = 4.189 Å (Bugaris and Ibers, Acta Crystallographica E, 2008; COD 2219453). The relaxed volume is 1.7% larger. In the measured cell, the relaxed fractional coordinates put every atom within 0.05 Å of its measured place."], "notes_on_the_results": {"notes": ["Relaxed Cs₂Hg₆S₇: space group P4_2nm, 30 atoms in the primitive cell, 28.07 Å³ per atom, 6.68 g/cm³", "Neighbours: Cs has 7 S at 3.54 to 3.62 Å. Hg1 has 3 S (1 at 2.36, 1 at 2.38 and 1 at 3.08 Å, the nearest two 171° apart) [HgS₃, flat, with angles of 89, 100 and 171°; 3 more S at 3.45 to 3.46 Å]. Hg2 has 4 S (1 at 2.50, 2 at 2.56 and 1 at 2.79 Å) [HgS₄, with angles of 96 to 121°]. S1 has 2 Hg at 2.38 Å (111° apart) and 2 Cs at 3.61 Å. S2 has 4 Hg (1 at 2.36, 2 at 2.79 and 1 at 3.08 Å) and 2 Cs at 3.62 Å. S3 has 3 Hg (1 at 2.50 and 2 at 2.56 Å) and 2 Cs at 3.54 and 3.57 Å. The shortest Hg–Hg distance is 3.91 Å.", "Formation energy: −0.534 eV per atom, from bcc Cs (space group Im-3m), solid Hg (space group R-3m) and orthorhombic S₈ (space group Fddd).", "Magnetism: no moments survive from a start with parallel spins.", "Band gap (r²SCAN): 0.93 eV, direct, at Γ.", "Band gap in r²SCAN, with spin–orbit coupling: 0.92 eV, against 0.93 eV without it. With it the gap is direct, or nearly so.", "In r²SCAN the coupling lowers the formation energy by 0.012 eV per atom, to −0.546."]}, "run_times": {"this_calculation": ["r²SCAN single point, 3 runs (30 atoms): from 22 s (16 k-points) to 53 s (12 k-points, spin-polarised) on 4 vCPUs (AMD EPYC), summing to 2.0 min.", "r²SCAN single point (30 atoms, 81 k-points): 56 s on 16 vCPUs (Intel Xeon).", "r²SCAN relaxation (30 atoms, 20 k-points, 5 steps): 33 s on 16 vCPUs (Intel Xeon).", "r²SCAN single point with band energies, 2 runs (30 atoms, 32 k-points): 19 s (bands at 3 k-points) and 56 s (bands at 45 k-points) on 16 vCPUs (AMD EPYC).", "r²SCAN+SOC single point with band energies (30 atoms, 16 k-points, bands at 12 k-points): 2.1 min on 16 vCPUs (Intel Xeon).", "Together these used 85 vCPU-minutes."]}}